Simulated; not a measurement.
{"formula": "CuTaF6", "space_group": "R-3", "property": "infrared spectrum", "method": {"name": "r²SCAN, from the harmonic vibrations at Γ and the Born charges", "program": "our DFT code", "known_error": "In our tests of r²SCAN on 200 measured infrared and Raman lines of 41 crystals, half of the frequencies were within 1.6% and nine in ten within 7%, soft ones worst, but no intensity was compared with a measurement."}, "notes": ["By symmetry, the optical modes are 3Ag + 3Eg, seen in Raman spectra alone; and 4Au + 4Eu, seen in infrared spectra alone.", "Only a few kinds of bond are examined in naming a mode's motion, so it may also stretch others.", "The lines are at their harmonic, transverse frequencies. Stability away from Γ wasn't calculated. Intensities are areas, averaged over directions and for a mole of the formula as it's written. A relative one has the largest as 100, and is null where symmetry forbids the line. Brackets give the direction of the field that is absorbed. Only the main shares of the kinetic energy are given.", "The values leave out spin–orbit coupling.", "The remaining notes are on the crystal's structure and ground state.", "r²SCAN puts Cu's and Ag's filled d levels too high, so such a compound's gap is typically 1 to 2 eV too narrow, and can close."], "values": {"infrared_active_lines": 8, "strongest_line_cm-1": 541, "its_intensity_km_per_mol": 1214, "total_intensity_km_per_mol": 2414, "highest_polar_longitudinal_frequency_cm-1": 618, "lines": [{"frequency_cm-1": 83, "symmetry": "Eg", "relative_intensity": null, "raman_active": true, "kinetic_energy": "F 100%", "motion": "turns TaF₆ groups"}, {"frequency_cm-1": 96, "symmetry": "Eu (⊥ c)", "relative_intensity": 5, "raman_active": false, "kinetic_energy": "Cu 52%, F 44%"}, {"frequency_cm-1": 102, "symmetry": "Au (∥ c)", "relative_intensity": 3, "raman_active": false, "kinetic_energy": "Cu 61%, F 36%"}, {"frequency_cm-1": 133, "symmetry": "Eu (⊥ c)", "relative_intensity": 3, "raman_active": false, "kinetic_energy": "F 66%, Cu 22%", "motion": "bends TaF₆ groups"}, {"frequency_cm-1": 158, "symmetry": "Ag", "relative_intensity": null, "raman_active": true, "kinetic_energy": "F 100%", "motion": "turns TaF₆ groups"}, {"frequency_cm-1": 182, "symmetry": "Au (∥ c)", "relative_intensity": 11, "raman_active": false, "kinetic_energy": "F 85%", "motion": "bends TaF₆ groups"}, {"frequency_cm-1": 217, "symmetry": "Au (∥ c)", "relative_intensity": 0, "raman_active": false, "kinetic_energy": "F 62%, Cu 20%, Ta 17%", "motion": "bends TaF₆ groups"}, {"frequency_cm-1": 226, "symmetry": "Eu (⊥ c)", "relative_intensity": 21, "raman_active": false, "kinetic_energy": "F 71%, Ta 20%", "motion": "bends TaF₆ groups"}, {"frequency_cm-1": 263, "symmetry": "Eg", "relative_intensity": null, "raman_active": true, "kinetic_energy": "F 100%", "motion": "bends TaF₆ groups"}, {"frequency_cm-1": 272, "symmetry": "Ag", "relative_intensity": null, "raman_active": true, "kinetic_energy": "F 100%", "motion": "bends TaF₆ groups"}, {"frequency_cm-1": 541, "symmetry": "Eu (⊥ c)", "relative_intensity": 100, "raman_active": false, "kinetic_energy": "F 86%", "motion": "stretches Ta–F antisymmetrically"}, {"frequency_cm-1": 543, "symmetry": "Eg", "relative_intensity": null, "raman_active": true, "kinetic_energy": "F 100%", "motion": "stretches Ta–F antisymmetrically"}, {"frequency_cm-1": 553, "symmetry": "Au (∥ c)", "relative_intensity": 55, "raman_active": false, "kinetic_energy": "F 85%, Ta 15%", "motion": "stretches Ta–F antisymmetrically"}, {"frequency_cm-1": 644, "symmetry": "Ag", "relative_intensity": null, "raman_active": true, "kinetic_energy": "F 100%", "motion": "stretches Ta–F symmetrically"}]}, "structure": {"cell": {"a": 5.181, "c": 14.445}, "sites": [["Cu", "3a", 0, 0, 0], ["Ta", "3b", 0, 0, 0.5], ["F", "18f", 0.0219, 0.3772, 0.2438]], "relaxed_in": "r²SCAN", "starting_structure": "a calculated one from the Alexandria database"}, "ground_state": {"method": "r²SCAN", "program": "our DFT code", "energy_above_hull_meV_per_atom": 55, "magnetic_order": "none"}, "repeats": [{"of": "the infrared spectrum", "report": ["Where the record gives no value, any figure that this repeat has for it isn't a value either.", "The force constants were calculated again, by displacements in VASP with r²SCAN, on the first calculation's structure, with no atom relaxed again. The highest mode lies at 654 cm⁻¹. The line at 541 cm⁻¹ moves to 554. The strengths rest on Born charges from finite fields in VASP with r²SCAN. The strongest line, at 554 cm⁻¹ and of symmetry Eu, has 1228 km/mol for each formula unit. All the infrared modes together have 2425, or 21.67 km/mol for each Å³. The strongest has 51% of the whole spectrum's strength."]}], "notes_on_the_results": {"notes": ["The Born charges, as means over directions and each element's atoms, are 1.04 for Cu, 5.96 for Ta and −1.17 for F. A line's dipole needn't follow from the mean Born charges, since their principal values run from −2.24 to −0.60 for F."]}, "run_times": {"this_property": ["Our DFT code, r²SCAN DFPT Γ-point phonons, permittivity and Born charges with their ground state (8 atoms, 6×6×6 k-mesh, further k-points of its own for the field's response): 36 s on 16 vCPUs (Intel Xeon)."]}}